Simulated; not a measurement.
{"formula": "EuNb8O14", "space_group": "Pbam", "property": "Mössbauer parameters", "of": {"nucleus": "151Eu"}, "method": {"name": "r²SCAN", "program": "dft", "known_error": "In our tests its isomer shifts missed 26 measured ones by 1.3 mm/s on average, of a range of 14."}, "notes": ["The parameters are for atoms at rest. Velocities are for the γ ray of 21.54 keV. The coupling is eQVzz, for the ground level's tabulated quadrupole moment Q of +903 mb (Stone, IAEA, INDC(NDS)-0833, 2021).", "The isomer shift is against EuF₃, from the density at the nucleus by a straight line that is fitted to the measured shifts of 26 sites. It spreads the shifts of Eu(II) about half as widely again as they are measured. For Eu(III) it has held only in oxides and a fluoride. Beside Cl and Br, r²SCAN left that ion partly divalent, and its shift 4 mm/s too low. We haven't compared this nucleus's calculated couplings with measured ones.", "Spin–orbit coupling is left out, which can move the gradients at and beside Eu. In our tests it moved some heavy elements' by next to nothing, and Bi's in Bi₂Se₃ by over half.", "The gradients are those of the magnetic state, whose order, uneven filling of the orbitals or slight distortion can give a site a gradient or an asymmetry that the structure's symmetry forbids.", "In a metal, Eu that is really trivalent or of intermediate valence can come out too nearly divalent, with a shift that is several mm/s too low.", "The remaining notes are on the crystal's structure and ground state.", "r²SCAN can make the volume of a compound of divalent Eu 5% too small.", "r²SCAN can choose the wrong magnetic order in a metal."], "caution": "The crystal's structure or ground state is in some doubt; see the notes after the results.", "structure": {"cell": {"a": 9.222, "b": 10.292, "c": 5.949}, "sites": [["Eu", "2a", 0, 0, 0], ["Nb", "4g", 0.1197, 0.3352, 0], ["Nb", "4h", 0.1161, 0.8369, 0.5], ["Nb", "8i", 0.1258, 0.5766, 0.2312], ["O", "2b", 0, 0, 0.5], ["O", "2d", 0, 0.5, 0.5], ["O", "4g", 0.2344, 0.1504, 0], ["O", "4h", 0.2335, 0.6805, 0.5], ["O", "8i", 0.0053, 0.7535, 0.2463], ["O", "8i", 0.2379, 0.9141, 0.2456]], "relaxed_in": "r²SCAN", "starting_structure": "a calculated one from the Materials Project"}, "values": {"sites": {"Eu": {"isomer_shift_mm_per_s": -13.6, "quadrupole_coupling_mm_per_s": -14.63, "Vzz_1e21_V_per_m2": -11.6, "asymmetry": 0.26, "Vzz_axis": "at 18° to its shortest bond (to O)"}}}, "ground_state": {"method": "r²SCAN", "program": "dft", "energy_above_hull_meV_per_atom": 0, "magnetic_order": "ferromagnetic", "kind_of_order_is_decided_in_this_method": false}, "notes_on_the_results": {"notes": ["No hyperfine field is given, since in our tests at Eu and Gd its contact part was 3 to 8 times the whole measured field.", "The remaining notes are on the crystal's structure and ground state.", "The magnetic order is undecided, since the lowest states are too close to rank with confidence.", "r²SCAN puts europium's filled 4f states too high, which often closes a gap, and then makes its magnetic order unreliable. In that functional the crystal's electrons nearly fill whole bands, so the real one may well be a semiconductor."]}, "run_times": {"this_property": ["r²SCAN single point with electric field gradients, 2 runs (46 atoms, spin-polarised): 2.0 min (90 k-points) and 5.1 min (200 k-points) on 16 vCPUs (AMD EPYC)."]}}